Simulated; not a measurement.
{"formula": "Pb3(IO3)2Cl4", "space_group": "C2/c", "property": "Bader charges", "method": {"name": "r²SCAN, with Bader's analysis of the density", "program": "our DFT code", "known_error": "In our tests on over 100 crystals, our DFT code's and VASP's mean charges of an element differed by 0.01 e in the median, and by about 0.3 e at most, in perchlorates, where our DFT code's match a calculation with all the electrons."}, "notes": ["Sites are numbered by element in the order of the structure's list, and are given only where an element's atoms differ by 0.05 e or more.", "A Bader charge is not an oxidation state: in a salt it's usually smaller, and in an alloy it also counts how the atoms share the space.", "Our own script averages the atoms' charges, and gives any maximum of the density on a bond between two like atoms of a non-metal or metalloid to those atoms.", "The values leave out spin–orbit coupling.", "The remaining notes are on the crystal's structure and ground state.", "The gap in r²SCAN is typically 20 to 30% too narrow, by our tests.", "With spin–orbit coupling a gap in r²SCAN is usually too narrow, so it needn't be nearer the real one than the gap without."], "caution": "The crystal's structure or ground state is in some doubt; see the notes after the results.", "values": {"mean_charges_e": {"Pb": 1.46, "I": 2.64, "Cl": -0.7, "O": -1.15}, "charges_of_unlike_sites_e": {"Pb1": 1.5, "Pb2": 1.45}, "mean_basin_volumes_Å3": {"Pb": 21.7, "I": 17.7, "Cl": 29.0, "O": 14.9}}, "structure": {"cell": {"a": 15.474, "b": 7.454, "c": 12.037, "beta": 118.14}, "sites": [["Pb", "4e", 0, 0.174, 0.25], ["Pb", "8f", 0.1972, 0.1423, 0.6765], ["I", "8f", 0.0529, 0.2827, 0.9722], ["Cl", "8f", 0.1227, 0.4551, 0.7681], ["Cl", "8f", 0.2055, 0.0469, 0.3931], ["O", "8f", 0.0054, 0.0856, 0.6223], ["O", "8f", 0.0393, 0.3166, 0.4765], ["O", "8f", 0.1494, 0.1827, 0.1147]], "relaxed_in": "r²SCAN", "starting_structure": "a calculated one from the Materials Project"}, "ground_state": {"method": "r²SCAN", "program": "our DFT code", "energy_above_hull_meV_per_atom": 0, "magnetic_order": "none"}, "notes_on_the_results": {"notes": ["The remaining notes are on the crystal's structure and ground state.", "The ground state's band edges weren't searched for again with spin–orbit coupling, so its gap with that may be too wide."]}, "run_times": {"this_property": ["Our DFT code, r²SCAN single point with Bader charges (30 atoms, 72 k-points): 23 s on 16 vCPUs (AMD EPYC)."]}}